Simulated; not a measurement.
{"formula": "SrCa3Mn2O8", "space_group": "P4mm", "property": "lattice thermal conductivity", "of": {"temperature_K": 300}, "method": {"name": "harmonic phonons by finite displacements in r²SCAN+U", "program": "Our DFT code for the forces and phonopy 4.13 for the interpolation, with our own scripts for the force constants and sums", "known_error": "In our tests of r²SCAN, 11 of 136 crystals with a measured structure had an imaginary mode, and in 7 crystals whose lowest mode was at 20i to 73i cm⁻¹, VASP's lay within 9 cm⁻¹ of it."}, "notes": ["Its magnetic state has less symmetry than its space group, as has any distortion that comes with it, which can split modes, and where it makes two kinds of one named point, the softer is listed.", "The remaining notes are on the crystal's structure and ground state.", "In our tests on oxides, the gap in r²SCAN with a U missed measured ones by 0.5 eV on average, and was about as often too wide as too narrow.", "r²SCAN+U can choose the wrong magnetic order, or give one to a crystal that really has none."], "caution": "Some of these results are doubtful; see the notes after them.", "values": {"conductivity_W_per_m_K": null}, "structure": {"cell": {"a": 3.717, "c": 11.996}, "sites": [["Sr", "1a", 0, 0, 0], ["Ca", "1a", 0, 0, 0.2929], ["Ca", "1b", 0.5, 0.5, 0.4995], ["Ca", "1b", 0.5, 0.5, 0.786], ["Mn", "1a", 0, 0, 0.6413], ["Mn", "1b", 0.5, 0.5, 0.1516], ["O", "1a", 0, 0, 0.4817], ["O", "1a", 0, 0, 0.8003], ["O", "1b", 0.5, 0.5, 0.3108], ["O", "1b", 0.5, 0.5, 0.9857], ["O", "2c", 0.5, 0, 0.1535], ["O", "2c", 0.5, 0, 0.6422]], "relaxed_in": "r²SCAN+U (U = 1.7 eV on Mn)", "starting_structure": "a calculated one from the Materials Project"}, "ground_state": {"method": "r²SCAN+U", "program": "our DFT code", "energy_above_hull_meV_per_atom": 14, "magnetic_order": "antiferromagnetic"}, "notes_on_the_results": {"notes": ["No conductivity was calculated, since the Boltzmann equation needs every phonon to be real.", "There are imaginary modes at 2 of the 6 wavevectors that were calculated. The lowest calculated mode is 136i cm⁻¹ at A. It has 100% of its kinetic energy on O, and moves the atoms mostly perpendicular to c. O moves furthest. So the crystal would distort at 0 K, unless zero-point motion prevents it. Heat can make such a structure stable, which harmonic phonons can't show."]}, "run_times": {"this_property": ["Our DFT code, r²SCAN+U single point, 113 runs (spin-polarised): from 29 s (28 atoms, 72 k-points) to 1.8 min (56 atoms, 36 k-points) on 16 vCPUs, summing to 2.0 h.", "Our DFT code, PBEsol+U single point (28 atoms, 36 k-points, spin-polarised): 38 s on 4 vCPUs (AMD EPYC).", "Our DFT code, PBEsol+U single point, 2 runs (28 atoms, spin-polarised): 21 s (128 k-points) and 23 s (144 k-points) on 16 vCPUs (AMD EPYC).", "Our DFT code, PBEsol+U relaxation (28 atoms, 60 k-points, spin-polarised, 5 steps): 20 s on 16 vCPUs (AMD EPYC).", "Our DFT code, PBEsol+U single point with band energies, 2 runs (28 atoms, 144 k-points, spin-polarised): 26 s (bands at 10 k-points) and 64 s (bands at 99 k-points) on 16 vCPUs (AMD EPYC).", "Our DFT code, PBEsol+U DFPT permittivity and Born charges with their ground state (28 atoms, 72 k-points, further k-points of its own for the field's response, spin-polarised): 2.0 min on 16 vCPUs (AMD EPYC).", "phonopy, phonon spectrum and thermal properties from given force constants (14 atoms): 3 s on 4 vCPUs (AMD EPYC).", "phonopy, phonon density of states from given force constants (14 atoms): 2 s on 4 vCPUs (AMD EPYC).", "Together these used 33 vCPU-hours."]}}